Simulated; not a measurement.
{"material": "amorphous SiO₂/largely crystalline HfO₂ with an oxide layer of 75% B and 25% Ga", "family": "dipole layers between amorphous silica and largely crystalline hafnia", "design": {"dopant": "B", "codopant": "Ga", "share": 25}, "added_cations_1e14_per_cm2": {"B": 5.44, "Ga": 1.81}, "method": "Learned potentials made this structure. NEP89 quenched the two films, and PET-MAD relaxed them, and then, with every mass set to 25 u, melted the middle of the stack at 5000 K, held it at 3200 K for 4.5 ps, cooled it to 1400 K in 9 ps and then to 100 K, and relaxed it. r²SCAN at 500 eV (PAW, Γ point, dipole correction) then relaxed it for up to 12 steps, towards 0.12 eV/Å. Atoms tagged 0 stayed where the potentials put them, and those tagged 2 moved as one body. The undoped stacks' and crystalline oxides' values were calculated beforehand in the DFT code, with the same PAW files. A threshold shift is the vacuum step of a blank, which is the same stack with a layer of HfO₂, less this stack's.", "check_against_measurements": "This method missed its check: for six elements, differences between mean shifts were 0.32 V off, where 0.25 was allowed and predicting no change gives 0.44. That supports a large change's direction, and not its size. The other quantities are unchecked. No measured shift was compared for B. No measured shift was compared for Ga.", "limits": "There is no silicon channel, gate metal or fixed charge, and the layer was put at the interface by hand. The potentials have no explicit long-range electrostatics. PET-MAD's energies favour large dipoles more than r²SCAN's do, so it probably exaggerates differences between layers. The slab's free faces can set its gap. The melt's height is fixed by an assumed volume for each oxide, which the added thickness mostly repeats.", "note": "This is one small glass. Its step scatters from glass to glass by 0.6 to 1.2 V, depending on the layer, so only the mean of many is a prediction. A state's shares are as the DFT code divides it among the atoms, and another division would give other shares.", "zero_of_the_shifts": "The blank only adds HfO₂ to HfO₂, which should shift nothing, yet its vacuum step lies 0.26 ± 0.05 V from that of the stack with no layer, for an unknown cause. So the zero of these shifts is unsure by about that much, and those from the blank were mostly more negative than the measured ones.", "threshold_shift_of_all_cells_V": {"mean": 0.026, "standard_error": 0.08, "cells": 128, "mean_from_the_stack_with_no_layer": 0.29}, "r2SCAN": {"vacuum_step_hafnia_less_silica_eV": -2.014, "slab_gap_eV": 4.261, "highest_filled_state_shares": {"Si": 0.03, "O": 0.96, "Hf": 0.01, "B": 0.0, "Ga": 0.0}, "lowest_empty_state_shares": {"Si": 0.0, "O": 0.38, "Hf": 0.61, "B": 0.0, "Ga": 0.0}, "threshold_shift_V": 0.61, "largest_force_left_eV_per_angstrom": 0.114, "dopants": {"B": {"effective_coordination_number": 2.92, "oxygen_bond_angstrom": 1.377, "share_of_its_oxygens_on_Si": 0.41, "share_of_its_oxygens_on_Hf": 0.47}, "Ga": {"effective_coordination_number": 3.89, "oxygen_bond_angstrom": 1.851, "share_of_its_oxygens_on_Si": 0.25, "share_of_its_oxygens_on_Hf": 0.62}}, "Si_O_Si_bridges": 41, "oxygens_on_one_Si": 14, "O_O_bonds": 0}, "structure_from_the_learned_potentials": {"cell_angstrom": [10.5, 10.5, 28.0], "elements": "Si O Si O O Si Si O Si O O O O Si O Si O O O O Si O Si O O Si Si Si O O O O Si O O Si O O O Si O O O Si O Si O O O O O O O Si Si O O O O O O O Si Si Si O Si O O Si O O O Hf O O O Hf Hf O Hf O O O O O O O O O O Hf O O O Hf O O O Hf O O O O O Hf O O O Hf O Hf O Hf Hf O Hf O O O O O Hf Hf O Hf Hf O O O Hf O Hf Hf O O Hf O O O Hf O Hf Hf B O B O O B O O O O O O O Ga B B O B Ga O", "tags": "00001100011011111111101000011110101011010100110101001100111000000000110012211121221212212221111111212211222122122122121112221111221221122122211111111111111111111111", "positions_angstrom": [[4.75, 7.036, 8.356], [2.42, 5.132, 5.61], [0.911, 1.338, 5.874], [9.968, 1.146, 5.106], [5.69, 1.02, 15.194], [7.368, 5.677, 9.067], [4.015, 5.354, 5.987], [6.361, 6.863, 8.566], [9.177, 10.267, 5.538], [10.178, 8.059, 9.443], [1.635, 10.45, 12.776], [8.077, 5.046, 7.708], [0.001, 2.671, 12.304], [3.007, 0.248, 12.02], [5.106, 2.807, 11.1], [8.948, 7.867, 10.458], [0.54, 4.246, 10.17], [9.54, 5.011, 12.358], [6.992, 0.98, 9.472], [2.112, 8.681, 9.294], [1.784, 4.614, 9.157], [4.184, 5.686, 7.596], [3.012, 8.111, 10.523], [8.884, 2.545, 7.82], [4.571, 6.675, 5.199], [6.017, 2.934, 5.962], [1.333, 4.062, 6.203], [4.19, 1.134, 14.647], [2.256, 6.995, 11.438], [5.383, 6.18, 14.783], [3.561, 9.393, 11.316], [9.097, 10.41, 7.178], [6.331, 3.793, 11.435], [2.568, 8.235, 5.218], [4.425, 1.307, 9.079], [8.727, 3.839, 6.847], [7.915, 9.049, 10.024], [4.156, 0.632, 13.128], [7.56, 3.459, 5.758], [6.411, 5.113, 14.154], [10.188, 4.301, 6.21], [2.813, 1.511, 11.029], [1.618, 2.688, 5.368], [0.97, 7.788, 8.571], [1.532, 6.21, 8.772], [8.161, 0.137, 10.207], [4.386, 8.223, 7.295], [7.572, 2.983, 12.068], [6.209, 0.022, 7.214], [9.584, 0.67, 9.576], [0.701, 8.116, 7.036], [10.209, 9.089, 5.018], [6.664, 4.559, 10.027], [0.326, 4.16, 11.778], [6.171, 10.5, 5.584], [0.667, 1.459, 7.474], [8.389, 6.406, 10.081], [3.104, 3.844, 9.805], [4.218, 7.286, 9.838], [5.818, 1.536, 5.123], [7.659, 10.104, 5.008], [1.819, 3.884, 7.725], [4.148, 8.184, 5.672], [5.887, 1.155, 8.324], [1.2, 8.951, 5.732], [4.926, 4.071, 5.57], [9.696, 1.158, 8.064], [5.078, 9.391, 5.083], [5.833, 4.732, 12.69], [3.851, 2.413, 10.166], [1.77, 10.483, 5.744], [5.759, 2.565, 7.533], [4.632, 1.097, 18.245], [4.349, 2.511, 22.567], [0.349, 9.515, 20.979], [6.829, 4.24, 19.394], [6.661, 9.475, 17.141], [5.642, 9.742, 18.888], [7.015, 7.761, 21.464], [9.471, 1.163, 18.115], [4.351, 6.01, 22.566], [3.206, 0.762, 22.989], [6.875, 0.792, 19.382], [5.648, 7.76, 22.937], [2.44, 6.642, 13.782], [0.351, 6.013, 20.979], [5.599, 9.514, 20.981], [8.419, 2.502, 14.874], [0.396, 4.261, 22.934], [8.125, 2.511, 21.176], [8.127, 6.012, 21.174], [8.834, 1.834, 12.981], [6.452, 7.802, 19.198], [2.111, 2.41, 17.543], [4.599, 3.906, 18.084], [5.601, 5.765, 18.805], [9.298, 8.17, 18.43], [1.48, 0.655, 19.299], [8.455, 4.262, 22.987], [2.663, 4.49, 17.59], [5.596, 2.512, 20.98], [3.207, 7.762, 22.988], [10.133, 6.299, 14.317], [1.569, 7.912, 19.297], [0.346, 2.51, 20.976], [9.6, 2.51, 22.564], [3.204, 4.262, 22.992], [7.914, 5.711, 13.958], [5.646, 4.26, 22.936], [9.603, 9.51, 22.567], [3.808, 9.264, 18.352], [9.6, 6.01, 22.564], [0.399, 0.762, 22.936], [5.995, 2.537, 18.736], [1.764, 4.262, 21.463], [2.877, 9.512, 21.177], [9.466, 8.474, 13.976], [5.599, 6.011, 20.979], [1.626, 6.175, 16.736], [4.008, 7.685, 15.987], [0.548, 9.062, 14.83], [8.457, 0.763, 22.991], [4.351, 9.512, 22.566], [7.014, 0.762, 21.466], [6.805, 6.029, 17.307], [0.273, 9.324, 18.897], [7.736, 7.727, 17.397], [7.509, 2.474, 17.08], [2.874, 2.512, 21.178], [2.878, 6.01, 21.177], [2.824, 0.5, 17.627], [5.647, 0.763, 22.938], [1.763, 0.761, 21.462], [2.682, 7.75, 17.465], [1.81, 4.055, 15.555], [8.126, 9.512, 21.183], [1.766, 7.761, 21.463], [3.446, 2.575, 14.832], [8.457, 7.759, 22.99], [0.398, 7.763, 22.935], [7.013, 4.261, 21.463], [1.605, 4.225, 19.24], [6.821, 9.852, 15.14], [0.525, 2.507, 18.861], [2.14, 6.201, 12.544], [1.119, 1.829, 14.94], [2.081, 2.77, 15.064], [8.498, 10.312, 14.134], [9.605, 3.436, 17.785], [7.469, 2.986, 15.665], [8.271, 0.424, 11.754], [3.676, 6.206, 18.361], [8.156, 8.142, 15.486], [6.528, 3.899, 15.287], [1.62, 4.894, 12.473], [1.448, 9.494, 17.257], [9.326, 7.998, 12.034], [1.345, 5.778, 14.941], [9.202, 5.611, 13.516], [4.955, 7.462, 15.045], [5.589, 8.534, 14.437], [8.876, 2.302, 17.619], [1.496, 0.05, 14.571], [3.18, 0.16, 15.572]]}, "structure_after_r2SCAN": {"cell_angstrom": [10.5, 10.5, 28.0], "elements": "Si O Si O O Si Si O Si O O O O Si O Si O O O O Si O Si O O Si Si Si O O O O Si O O Si O O O Si O O O Si O Si O O O O O O O Si Si O O O O O O O Si Si Si O Si O O Si O O O Hf O O O Hf Hf O Hf O O O O O O O O O O Hf O O O Hf O O O Hf O O O O O Hf O O O Hf O Hf O Hf Hf O Hf O O O O O Hf Hf O Hf Hf O O O Hf O Hf Hf O O Hf O O O Hf O Hf Hf B O B O O B O O O O O O O Ga B B O B Ga O", "tags": "00001100011011111111101000011110101011010100110101001100111000000000110012211121221212212221111111212211222122122122121112221111221221122122211111111111111111111111", "positions_angstrom": [[4.75, 7.036, 8.356], [2.42, 5.132, 5.61], [0.911, 1.338, 5.874], [9.968, 1.146, 5.106], [5.774, 1.272, 14.978], [7.376, 5.695, 9.056], [4.015, 5.354, 5.987], [6.361, 6.863, 8.566], [9.177, 10.267, 5.538], [10.181, 8.039, 9.45], [1.585, 10.624, 12.753], [8.077, 5.046, 7.708], [0.04, 2.815, 12.3], [2.95, 0.37, 11.955], [5.087, 2.873, 11.124], [8.944, 7.898, 10.457], [0.58, 4.344, 10.166], [9.581, 5.165, 12.343], [6.997, 1.001, 9.464], [2.099, 8.742, 9.235], [1.818, 4.658, 9.131], [4.184, 5.686, 7.596], [3.005, 8.21, 10.467], [8.884, 2.545, 7.82], [4.571, 6.675, 5.199], [6.017, 2.934, 5.962], [1.333, 4.062, 6.203], [4.246, 1.378, 14.496], [2.213, 7.097, 11.348], [5.386, 6.431, 14.646], [3.499, 9.5, 11.28], [9.097, 10.41, 7.178], [6.31, 3.876, 11.412], [2.568, 8.235, 5.218], [4.439, 1.332, 9.101], [8.727, 3.839, 6.847], [7.919, 9.091, 10.051], [4.124, 0.788, 13.02], [7.56, 3.459, 5.758], [6.423, 5.348, 14.055], [10.188, 4.301, 6.21], [2.754, 1.618, 10.952], [1.618, 2.688, 5.368], [0.97, 7.788, 8.571], [1.579, 6.242, 8.734], [8.164, 0.18, 10.218], [4.386, 8.223, 7.295], [7.575, 3.11, 12.044], [6.209, 0.022, 7.214], [9.593, 0.681, 9.582], [0.701, 8.116, 7.036], [10.209, 9.089, 5.018], [6.643, 4.58, 9.984], [0.358, 4.302, 11.771], [6.171, 10.5, 5.584], [0.667, 1.459, 7.474], [8.361, 6.438, 10.103], [3.154, 3.925, 9.771], [4.227, 7.37, 9.829], [5.818, 1.536, 5.123], [7.659, 10.104, 5.008], [1.819, 3.884, 7.725], [4.148, 8.184, 5.672], [5.887, 1.155, 8.324], [1.2, 8.951, 5.732], [4.926, 4.071, 5.57], [9.696, 1.158, 8.064], [5.078, 9.391, 5.083], [5.84, 4.885, 12.619], [3.863, 2.479, 10.141], [1.77, 10.483, 5.744], [5.759, 2.565, 7.533], [4.724, 1.454, 18.124], [4.405, 2.899, 22.45], [0.404, 9.902, 20.862], [6.893, 4.615, 19.283], [6.74, 9.804, 17.016], [5.72, 10.109, 18.756], [7.07, 8.148, 21.348], [9.565, 1.492, 17.999], [4.407, 6.397, 22.449], [3.261, 1.149, 22.872], [6.943, 1.167, 19.275], [5.704, 8.147, 22.82], [2.443, 6.868, 13.694], [0.406, 6.401, 20.862], [5.655, 9.901, 20.864], [8.469, 2.77, 14.792], [0.452, 4.648, 22.817], [8.18, 2.898, 21.059], [8.183, 6.399, 21.057], [8.863, 1.987, 12.941], [6.543, 8.176, 19.102], [2.208, 2.777, 17.471], [4.669, 4.284, 17.991], [5.648, 6.132, 18.698], [9.379, 8.545, 18.327], [1.56, 1.036, 19.199], [8.511, 4.649, 22.87], [2.739, 4.852, 17.489], [5.652, 2.9, 20.863], [3.263, 8.15, 22.871], [10.14, 6.508, 14.283], [1.632, 8.306, 19.18], [0.401, 2.898, 20.859], [9.656, 2.898, 22.447], [3.26, 4.649, 22.875], [7.92, 5.953, 13.852], [5.702, 4.648, 22.82], [9.659, 9.898, 22.45], [3.895, 9.611, 18.209], [9.656, 6.398, 22.447], [0.454, 1.15, 22.819], [6.071, 2.909, 18.618], [1.82, 4.649, 21.346], [2.933, 9.9, 21.06], [9.56, 8.687, 13.924], [5.655, 6.398, 20.862], [1.667, 6.502, 16.648], [4.037, 7.986, 15.833], [0.646, 9.237, 14.814], [8.513, 1.151, 22.874], [4.407, 9.899, 22.449], [7.07, 1.149, 21.349], [6.832, 6.394, 17.198], [0.342, 9.717, 18.779], [7.816, 8.062, 17.314], [7.58, 2.782, 16.991], [2.93, 2.9, 21.061], [2.934, 6.398, 21.06], [2.908, 0.863, 17.524], [5.703, 1.15, 22.821], [1.819, 1.148, 21.345], [2.731, 8.106, 17.321], [1.926, 4.334, 15.468], [8.182, 9.899, 21.066], [1.821, 8.149, 21.346], [3.53, 2.835, 14.676], [8.512, 8.146, 22.874], [0.454, 8.15, 22.818], [7.069, 4.649, 21.346], [1.665, 4.6, 19.133], [6.892, 10.102, 15.011], [0.604, 2.88, 18.743], [2.143, 6.356, 12.485], [1.222, 2.08, 14.929], [2.18, 3.038, 14.976], [8.634, 10.559, 14.122], [9.673, 3.768, 17.647], [7.52, 3.267, 15.573], [8.263, 0.538, 11.753], [3.731, 6.588, 18.248], [8.212, 8.39, 15.396], [6.559, 4.164, 15.215], [1.647, 5.039, 12.473], [1.516, 9.883, 17.147], [9.348, 8.086, 12.024], [1.366, 6.029, 14.875], [9.219, 5.82, 13.464], [4.998, 7.725, 14.905], [5.668, 8.784, 14.31], [8.954, 2.622, 17.5], [1.54, 0.279, 14.556], [3.278, 0.444, 15.498]]}, "run_times": ["melt and quench of 2 cells with the learned potential PET-MAD, 64 runs (164 atoms): 2,203 to 5,410 s each on 4 vCPUs (AMD EPYC, Intel Xeon).", "r²SCAN relaxation, 128 runs (164 atoms): 99 to 746 s each on 16 vCPUs (AMD EPYC, Intel Xeon).", "HSE06 single point, 4 runs (164 atoms): 382 to 985 s each on 16 vCPUs (AMD EPYC, Intel Xeon)."]}